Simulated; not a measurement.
{"formula": "Ba2Au2Ga", "space_group": "C2/m", "property": "plasma frequency and Fermi velocity", "method": {"name": "r²SCAN", "program": "The DFT code and BoltzTraP2 26.3.1", "known_error": "In our tests on 28 metals, its plasma frequencies missed the measured ones by 13% in the median and were mostly too high, most of all in the magnets Fe and FeSn, at 1.7 and 2.6 times the measured."}, "notes": ["BoltzTraP2 interpolated the bands from 1412 irreducible k-points. The sums over the Fermi surface are at 300 K, without spin–orbit coupling. The plasma frequency is Drude's, unscreened. All electrons are taken to have one mean free path λ, which isn't calculated. Correlations that make electrons heavier are left out."], "structure": {"cell": {"a": 12.284, "b": 4.564, "c": 12.257, "beta": 115.64}, "sites": [["Ba", "4i", 0.0923, 0, 0.3999], ["Ba", "4i", 0.3007, 0, 0.8601], ["Au", "4i", 0.0379, 0, 0.904], ["Au", "4i", 0.3705, 0, 0.3667], ["Ga", "4i", 0.4344, 0, 0.1784]], "relaxed_in": "r²SCAN", "starting_structure": "a calculated one from the Alexandria database"}, "values": {"plasma_frequency_eV": 2.35, "rms_fermi_velocity_1e5_m_per_s": 3.29, "resistivity_times_mean_free_path_1e-16_ohm_m2": 32.9, "lowest_plasma_frequency_eV": 1.68, "highest_plasma_frequency_eV": 2.77, "resistivity_times_mean_free_path_along_best_axis_1e-16_ohm_m2": 28.1, "resistivity_times_mean_free_path_along_worst_axis_1e-16_ohm_m2": 48.6}, "ground_state": {"method": "r²SCAN", "program": "dft", "energy_above_hull_meV_per_atom": 69, "magnetic_order": "none"}, "notes_on_the_results": {"notes": ["The plasma frequency is 2.77 eV along b, 2.46 at 2° from c and 1.68 at 2° from the normal to the bc plane, with a root mean square of 2.35. On their own k-mesh, these sums have 0.60 states per eV and atom at the Fermi level.", "The resistivity times λ is 28.1 × 10⁻¹⁶ Ω m² along b, 28.6 at 4° from c and 48.6 at 4° from the normal to the bc plane, with a harmonic mean of 32.9."]}, "run_times": {"this_property": ["r²SCAN single point with band energies, 8 runs (10 atoms, 180 k-points): from 12 s (bands at 69 k-points) to 44 s (bands at 481 k-points) on 16 vCPUs (AMD EPYC), summing to 4.3 min.", "BoltzTraP2, band interpolation and Boltzmann transport, 4 runs (10 atoms, 7 bands): from 3 s (69 irreducible k-points) to 9 s (1,412 irreducible k-points) on 4 vCPUs (AMD EPYC), summing to 20 s.", "Together these used 70 vCPU-minutes."]}}